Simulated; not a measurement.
{"fragment": "P(CH3)3", "formula": "PC3H9", "covered_by": "Al*, 16 in the cell, or 10.9 a nm²", "face": "θ-CuAl₂(001)", "about": "Part of a network of reactions for the thermal atomic layer deposition of CuAl2 on itself. The slab was cut from the crystal at rev-vdW-DF2's lattice (a = 6.044, c = 4.870 Å), and is 7.1 Å thick, with its lowest 55% of atoms held and Al outermost. In rev-vdW-DF2 it had the lowest surface energy of 29 endings of 9 low-index faces that aren't polar, each in its smallest cell, at chemical potentials midway between those of the film's equilibria with its two neighbouring solids. In rev-vdW-DF2's tests of this slab with Cl, CO and an adatom, a finer k-mesh than the energies' moved an energy of adsorption by up to 0.07 eV (5.8%), a wider cell (where the site was the same) by 0.02 eV (1.8%), and more held layers by 0.10 eV (8.0%), where the percentages are of those energies' mean size. The film is taken to be this form of the crystal, though it may grow in another, or be amorphous.", "method": "Plane-wave PAW DFT in our DFT code. rev-vdW-DF2 made the structures and vibrations, from starts that learned potentials proposed, and r²SCAN+rVV10, optB88-vdW and RPBE are single points on those structures. optB88-vdW is close kin to rev-vdW-DF2, so their agreement shows little. RPBE has no dispersion, so it binds large fragments too weakly, to the slab and to each other. A star marks what is adsorbed. Energies are electronic, with no zero-point energy unless they say so. PET-MAD ran with D3 dispersion. The slab is Al64Cu24, with its lowest 48 atoms held, in a cell of 1.46 nm² by 27.5 Å, with a dipole correction. Its k-mesh is 3×3 for structures and 3×3 for energies, which are extrapolated from a Gaussian smearing of 0.2 eV. Each energy had a search for lower electronic states. rev-vdW-DF2's also tested for a magnet, and the other methods have spin only where it found one. In a bond or a structure the slab's atoms are marked (s) and the layer's (l), and z is from the slab's highest atom under the layer alone. Atoms count as bonded within 1.22 times the sum of their covalent radii plus 0.1 Å, and hollows of different stacking aren't told apart. Wavenumbers are with the slab held still, so by the reduced mass the stretch of a bond to one of its atoms is too low, by up to about half where that atom is much the lighter. The layer is held still too, so the stretch of a heavy atom's bond to one of its light atoms can be several times too low. The layer serves as the surface. Its atoms stay near their places in the lowest arrangement found in which all touch the slab, and none of the slab's moves by over about 1.8 Å. Each energy is taken against that layer alone. Whatever the equation names is added to the whole layer. Whether such a layer would form, or last at a process's temperature, isn't tested here.", "the_layer_alone_in_rev-vdW-DF2": {"copies_by_their_bonds": {"Al to 4 Al and 1 Cu": 8, "Al to 2 Al": 4, "Al to 1 Al": 2, "Al to 3 Al": 2}, "contacts_of_bonding_length_between_copies": {"Al–Al": 25}}, "known_errors": ["Against 9 binding energies of H, O and small molecules on Ru, Rh and Ir, derived from measurements, the mean absolute error was 0.33 eV (29% of the mean size) in rev-vdW-DF2, 0.49 (43%) in r²SCAN+rVV10, 0.33 (29%) in optB88-vdW and 0.29 (25%) in RPBE. In rev-vdW-DF2, all of them were too strong. RPBE's error is mostly that of NH₃ and two alkanes, which it binds too weakly or not at all. In rev-vdW-DF2, 7 differences between them of over 0.2 eV (0.61 on average) were 25% off, and 100% had the right sign. So rev-vdW-DF2 missed our pass mark (0.2 eV and 25%, with differences under 50% off and 85% right in sign). Trends between faces are barely tested. No measured case had a halogen, a precursor or a large ligand, or was on Mo or a compound.", "That check is of clean faces. Among spectators only two values were checked, water's binding among O on Ru and CO's barrier to burning among O on Rh (with 0.44 of a layer, against the measured 0.5), and the mean absolute error was 0.18 eV (20% of the mean size) in rev-vdW-DF2, 0.33 (37%) in r²SCAN+rVV10, 0.18 (21%) in optB88-vdW and 0.27 (30%) in RPBE. These are too few for a pass.", "A lower arrangement may exist. A fragment that is no step's reactant has seldom had such a start.", "Of 161 random states and tops on covered faces, a search twice as long from another seed found one lower by over 0.1 eV for 29 (18%), by 1.12 eV at most, and only a higher one for 25. It found one for 1 of the 2 that had none.", "In 14 random cases with no spin in the narrower cells, VASP's r²SCAN+rVV10 gave the saddles' heights over their two ends within 0.008 eV of this program's on average (1.0% of their mean size), and 0.04 eV at worst."], "search": "The learned potential PET-MAD relaxed 112 starts, and then 64 changes to the lowest. Another learned potential relaxed the lowest again, with more starts. DFT relaxed 5 of the proposed structures.", "reaction": "P(CH3)3(g) → P(CH3)3*", "its_energy_eV": {"covered": {"rev-vdW-DF2": -1.22, "r²SCAN+rVV10": -1.37, "optB88-vdW": -1.25, "RPBE": -0.65, "range": "0.72 eV, 64% of their mean size (0.15 eV without RPBE)", "signs": "agree"}, "clean": {"rev-vdW-DF2": -1.19, "r²SCAN+rVV10": -1.32, "optB88-vdW": -1.22, "RPBE": -0.5}}, "rise_from_the_clean_face_eV": {"rev-vdW-DF2": -0.03, "r²SCAN+rVV10": -0.05, "optB88-vdW": -0.03, "RPBE": -0.15, "range": "0.12 eV, of values near zero (0.02 eV without RPBE)", "signs": "too near zero to tell"}, "in_rev-vdW-DF2": {"bonded": "P to 1 Al", "bonded_on_the_clean_face": "P to 1 Al", "bonds_to_the_slab_Å": {"P5–Al(l)": [2.43]}, "own_bonds_Å": {"C1–P5": 1.83, "P5–C6": 1.83, "P5–C10": 1.82}, "bader_charge_e": -0.06, "bader_charges_e": {"C1": -0.54, "P5": 1.26, "C6": -0.55, "C10": -0.55}, "work_function_eV": {"the_layer_alone": 4.33, "with_it": 3.31}, "wavenumbers_cm-1": "36 43 44 125 128 146 170 195 198 234 240 302 640 719 722 774 820 821 934 935 940 1268 1268 1289 1390 1399 1402 1406 1410 1421 2934 2938 2942 3015 3019 3026 3026 3030 3033", "structure_Å": "C1 0.00 0.00 5.87; H2 1.03 -0.19 5.54; H3 -0.23 1.06 5.68; H4 -0.09 -0.21 6.95; P5 -1.14 -1.05 4.90; C6 -2.79 -0.74 5.62; H7 -3.53 -1.38 5.11; H8 -3.07 0.31 5.44; H9 -2.80 -0.95 6.70; C10 -0.74 -2.76 5.38; H11 -0.82 -2.89 6.47; H12 -1.44 -3.45 4.88; H13 0.28 -3.00 5.05; Al(l) -1.07 -0.59 2.52"}, "run_times": ["a search for a fragment's layers with the learned potential PET-MAD (116 atoms): 3,541 s on 16 vCPUs (AMD EPYC).", "anneals by molecular dynamics, and relaxations with a learned potential, and not DFT (104 atoms): 121 s on one shared H100.", "relaxations with a learned potential, and not DFT, 2 runs (104 to 117 atoms): 1 to 29 s each on one shared H100.", "rev-vdW-DF2 relaxation of a slab in our DFT code, 9 runs (104 to 117 atoms): 73 to 706 s each on 16 vCPUs (AMD EPYC, Intel Xeon).", "rev-vdW-DF2 single point on a slab in our DFT code, with a search for lower electronic states, 4 runs (104 to 117 atoms): 44 to 460 s each on 16 vCPUs (AMD EPYC, Intel Xeon).", "a search for a fragment's poses with the learned potential PET-MAD (117 atoms): 1,025 s on 16 vCPUs (Intel Xeon).", "r²SCAN+rVV10 single point on a slab in our DFT code, with a search for lower electronic states, 2 runs (104 to 117 atoms): 158 to 231 s each on 16 vCPUs (AMD EPYC, Intel Xeon).", "optB88-vdW single point on a slab in our DFT code, with a search for lower electronic states, 2 runs (104 to 117 atoms): 81 to 134 s each on 16 vCPUs (Intel Xeon).", "RPBE single point on a slab in our DFT code, with a search for lower electronic states, 2 runs (104 to 117 atoms): 50 to 89 s each on 16 vCPUs (AMD EPYC, Intel Xeon).", "rev-vdW-DF2 force constants of an adsorbate by finite differences in our DFT code, 3 runs (117 atoms): 881 to 1,622 s each on 16 vCPUs (AMD EPYC)."]}